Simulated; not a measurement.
{"formula": "AgZn5Ga4", "space_group": "R-3m", "property": "relaxed structure and formation energy", "method": {"name": "r²SCAN", "program": "dft", "known_error": "On alloys and other crystals with few anions or none in our tests, it missed measured formation enthalpies by 0.05 eV per atom and volumes by 1.5% on average. Its competing phases and elements may have used any of our builds. Put on one zero, their energies agreed within 0.13 meV per atom in nine of ten, but about one magnetic run in fifty ended in another state."}, "notes": ["A learned potential took the relaxation's first steps, and DFT finished it. No distortion of lower symmetry was looked for, except any that an order of spins or orbitals brings, so the crystal may be unstable against one.", "The hull is built from a list of measured and predicted phases of these elements, in the same method. Most of those were relaxed by a learned potential and then loosely by DFT, which in a few left the potential's cell as it was.", "In our tests the cohesive energies of 22 transition metals missed by 0.4 eV per atom on average, and a compound carries its elements' errors in proportion.", "The states at the Fermi level are averaged over about 0.1 eV.", "A label such as Zn1 counts that element's sites, in the structure's order.", "The formation energy is relative to fcc Ag, hcp Zn and α-Ga.", "Our list of phases has no other structure of this formula, so none was compared."], "structure": {"cell": {"a": 2.989, "c": 61.987}, "sites": [["Ag", "3a", 0, 0, 0], ["Zn", "3b", 0, 0, 0.5], ["Zn", "6c", 0, 0, 0.1009], ["Zn", "6c", 0, 0, 0.2993], ["Ga", "6c", 0, 0, 0.1996], ["Ga", "6c", 0, 0, 0.4009]], "relaxed_in": "r²SCAN", "before_relaxation": {"source": "a calculated one from the Alexandria database", "space_group": "R-3m", "cell": {"a": 3.081, "c": 61.747}, "sites": [["Ag", "3a", 0, 0, 0], ["Zn", "3b", 0, 0, 0.5], ["Zn", "6c", 0, 0, 0.1013], ["Zn", "6c", 0, 0, 0.2991], ["Ga", "6c", 0, 0, 0.1995], ["Ga", "6c", 0, 0, 0.4013]]}}, "values": {"formation_energy_eV_per_atom": 0.062, "energy_above_hull_meV_per_atom": 81, "cohesive_energy_eV_per_atom": 2.1, "band_gap_eV": 0.0, "states_at_fermi_level_per_eV_per_atom": 0.25, "unenhanced_sommerfeld_coefficient_mJ_per_K2_per_mol_of_atoms": 0.6, "density_g_per_cm3": 7.41, "volume_Å3_per_atom": 15.98, "magnetic_order": "none", "dimensions_of_bonding": 3, "is_polar": false, "nearest_neighbours_Å": {"Zn–Ga": 2.67, "Ag–Zn": 2.73}, "neighbours": {"Ag": "6 Zn at 2.73 Å and 6 Ag at 2.99 Å [cuboctahedron]", "Zn1": "6 Ga at 2.67 Å and 6 Zn at 2.99 Å [cuboctahedron]", "Zn2": "6 Ga (3 at 2.67 and 3 at 2.69 Å) and 6 Zn at 2.99 Å [cuboctahedron]", "Zn3": "3 Ga at 2.70 Å, 3 Ag at 2.73 Å and 6 Zn at 2.99 Å [cuboctahedron]", "Ga1": "6 Zn at 2.67 Å and 6 Ga at 2.99 Å [cuboctahedron]", "Ga2": "6 Zn (3 at 2.69 and 3 at 2.70 Å) and 6 Ga at 2.99 Å [cuboctahedron]"}, "lowest_mixture_of_other_formulas": [{"formula": "AgZn5", "space_group": "P-62m", "share_of_atoms": 0.6, "formation_energy_eV_per_atom": -0.032, "structure_is_from": "OQMD"}, {"formula": "Ga", "share_of_atoms": 0.4}], "energy_above_that_mixture_meV_per_atom": 81}, "notes_on_the_results": {"notes": ["No lower state came from starting with parallel spins."]}, "run_times": {"relaxation_and_ground_state": ["The learned potential PET-MAD, first guess at the structure, which DFT may not use (10 atoms): 7 s on 4 vCPUs (AMD EPYC).", "r²SCAN single point, 5 runs (10 atoms): from 8 s (64 k-points, spin-polarised) to 21 s (256 k-points, spin-polarised, light settings) on 4 vCPUs (Intel Xeon), summing to 72 s.", "r²SCAN relaxation, 2 runs (10 atoms): 19 s (361 k-points, 6 steps) and 19 s (578 k-points, 4 steps) on 16 vCPUs (Intel Xeon).", "r²SCAN single point with band energies (10 atoms, 361 k-points, bands at 179 k-points): 5 s on 16 vCPUs (AMD EPYC).", "Together these used 17 vCPU-minutes."]}}